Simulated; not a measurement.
{"formula": "Ca2YHfP4", "space_group": "P2/m", "property": "plasma frequency and Fermi velocity", "method": {"name": "r²SCAN", "program": "The DFT code and BoltzTraP2 26.3.1", "known_error": "In our tests on 28 metals, its plasma frequencies missed the measured ones by 13% in the median and were mostly too high, most of all in the magnets Fe and FeSn, at 1.7 and 2.6 times the measured."}, "notes": ["BoltzTraP2 interpolated the bands from 330 irreducible k-points. The sums over the Fermi surface are at 300 K, without spin–orbit coupling. The plasma frequency is Drude's, unscreened. All electrons are taken to have one mean free path λ, which isn't calculated. Correlations that make electrons heavier are left out."], "values": {"plasma_frequency_eV": 2.92, "rms_fermi_velocity_1e5_m_per_s": 4.71, "resistivity_times_mean_free_path_1e-16_ohm_m2": 29.0, "lowest_plasma_frequency_eV": 2.34, "highest_plasma_frequency_eV": 3.2, "resistivity_times_mean_free_path_along_best_axis_1e-16_ohm_m2": 24.6, "resistivity_times_mean_free_path_along_worst_axis_1e-16_ohm_m2": 45.1}, "structure": {"cell": {"a": 6.844, "b": 3.934, "c": 7.019, "beta": 108.75}, "sites": [["Ca", "1a", 0, 0, 0], ["Ca", "1e", 0.5, 0.5, 0], ["Y", "1f", 0, 0.5, 0.5], ["Hf", "1g", 0.5, 0, 0.5], ["P", "2m", 0.2582, 0, 0.7304], ["P", "2n", 0.2715, 0.5, 0.2761]], "relaxed_in": "r²SCAN", "starting_structure": "a calculated one from the Alexandria database"}, "ground_state": {"method": "r²SCAN", "program": "dft", "energy_above_hull_meV_per_atom": 85, "magnetic_order": "none"}, "notes_on_the_results": {"notes": ["The plasma frequency is 3.20 eV at 3° from a, 3.14 along b and 2.34 at 3° from the normal to the ab plane, with a root mean square of 2.92. On their own k-mesh, these sums have 0.33 states per eV and atom at the Fermi level.", "The resistivity times λ is 45.1 × 10⁻¹⁶ Ω m² at 5° from the normal to the ab plane and 24.6 across that direction, with a harmonic mean of 29.0."]}, "run_times": {"this_property": ["r²SCAN single point with band energies, 3 runs (8 atoms, 250 k-points): from 7 s (bands at 330 k-points) to 11 s (bands at 320 k-points) on 16 vCPUs, summing to 28 s.", "BoltzTraP2, band interpolation and Boltzmann transport, 2 runs (8 atoms, 5 bands): 3 s (113 irreducible k-points) and 4 s (330 irreducible k-points) on 4 vCPUs (Intel Xeon).", "Together these used 7.9 vCPU-minutes."]}}